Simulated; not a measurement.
{"formula": "Mn3CP", "space_group": "Cmcm", "property": "relaxed structure and formation energy", "method": {"name": "r²SCAN", "program": "dft", "known_error": "On magnetic metals in our tests, it missed measured formation enthalpies by 0.08 eV per atom and volumes by 2% on average. Its competing phases and elements may have used any of our builds. Put on one zero, their energies agreed within 0.13 meV per atom in nine of ten, but about one magnetic run in fifty ended in another state."}, "notes": ["A learned potential took the relaxation's first steps, and DFT finished it. No distortion of lower symmetry was looked for, except any that an order of spins or orbitals brings, so the crystal may be unstable against one.", "The hull is built from a list of measured and predicted phases of these elements, in the same method. Most of those were relaxed by a learned potential and then loosely by DFT, which in a few left the potential's cell as it was.", "In our tests the cohesive energies of 22 transition metals missed by 0.4 eV per atom on average, and a compound carries its elements' errors in proportion.", "The states at the Fermi level are averaged over about 0.1 eV.", "A label such as Mn1 counts that element's sites, in the structure's order.", "Our list of phases has no other structure of this formula, so none was compared.", "r²SCAN can give a metal moments that are too large, or that the real one lacks, and can choose the wrong order."], "caution": "Some of these results are doubtful; see the notes after them.", "values": {"formation_energy_eV_per_atom": -0.308, "energy_above_hull_meV_per_atom": 48, "cohesive_energy_eV_per_atom": 4.44, "band_gap_eV": 0.0, "states_at_fermi_level_per_eV_per_atom": 0.42, "unenhanced_sommerfeld_coefficient_mJ_per_K2_per_mol_of_atoms": 0.98, "density_g_per_cm3": 6.28, "volume_Å3_per_atom": 10.99, "magnetic_order": "antiferromagnetic", "kind_of_order_is_decided_in_this_method": true, "net_moment_μB_per_formula_unit": 0.0, "dimensions_of_bonding": 3, "is_polar": false, "nearest_neighbours_Å": {"Mn–C": 1.92, "Mn–P": 2.33}, "neighbours": {"Mn1": "2 C at 1.92 Å (142° apart), 2 P at 2.33 Å and 10 Mn (4 at 2.78, 4 at 2.83 and 2 at 3.06 Å)", "Mn2": "2 C at 2.05 Å (97° apart), 3 P (2 at 2.43 and 1 at 2.48 Å) and 10 Mn at 2.71 to 3.06 Å", "C": "6 Mn (2 at 1.92 and 4 at 2.05 Å)", "P": "8 Mn (2 at 2.33, 4 at 2.43 and 2 at 2.48 Å)"}, "lowest_mixture_of_other_formulas": [{"formula": "Mn2P", "space_group": "Pnma", "share_of_atoms": 0.6, "formation_energy_eV_per_atom": -0.553, "structure_is_by_analogy": true}, {"formula": "Mn2C", "space_group": "Pnnm", "share_of_atoms": 0.3, "formation_energy_eV_per_atom": -0.077, "structure_is_by_analogy": true}, {"formula": "C", "share_of_atoms": 0.1}], "energy_above_that_mixture_meV_per_atom": 48}, "structure": {"cell": {"a": 3.062, "b": 9.902, "c": 7.249}, "sites": [["Mn", "4c", 0, 0.0635, 0.25], ["Mn", "8f", 0, 0.3696, 0.0574], ["C", "4a", 0, 0, 0], ["P", "4c", 0, 0.7409, 0.25]], "relaxed_in": "r²SCAN", "before_relaxation": {"source": "a calculated one from the Alexandria database", "space_group": "Cmcm", "cell": {"a": 3.052, "b": 9.589, "c": 7.178}, "sites": [["Mn", "4c", 0, 0.071, 0.25], ["Mn", "8f", 0, 0.3668, 0.0486], ["C", "4a", 0, 0, 0], ["P", "4c", 0, 0.7499, 0.25]]}}, "notes_on_the_results": {"notes": ["Through its 2 C and 2 P, Mn1 shares edges with 6 Mn, and corners with 12 Mn (Mn–C/P–Mn 82 to 180°). Through its 2 C and 3 P, Mn2 shares edges with 9 Mn, and corners with 13 Mn (Mn–C/P–Mn 91 to 180°).", "The formation energy is relative to antiferromagnetic δ-Mn (lower in r²SCAN than its usual form), graphite and black P (measured enthalpies usually start from red P or else from white P, which lies higher).", "The Mn₂P in the mixture lies 18 meV per atom below a measured form, which is in space group P-62m (COD 1539073).", "The relaxed crystal is itself among the listed phases, one built by analogy.", "Against the structure on which the magnetic orders were first compared, the lowest one's relaxation strains the crystal by up to 1.4% and shifts atoms by up to 0.06 Å."]}, "run_times": {"relaxation_and_ground_state": ["The learned potential PET-OMat, first guess at the structure, which DFT may not use (10 atoms): 10 s on 4 vCPUs (AMD EPYC).", "r²SCAN single point, 14 runs (10 atoms): from 11 s (432 k-points, light settings) to 36 s (432 k-points, spin-polarised, light settings) on 4 vCPUs (AMD EPYC), summing to 5.9 min.", "r²SCAN single point, 21 runs (spin-polarised): from 6 s (20 atoms, 216 k-points, light settings) to 23 s (20 atoms, 432 k-points) on 16 vCPUs (AMD EPYC), summing to 4.7 min.", "r²SCAN relaxation, 5 runs (spin-polarised): from 20 s (10 atoms, 432 k-points, 8 steps) to 32 s (20 atoms, 180 k-points, 7 steps) on 16 vCPUs (AMD EPYC), summing to 2.1 min.", "r²SCAN single point with band energies (10 atoms, 864 k-points, bands at 330 k-points, spin-polarised): 33 s on 16 vCPUs (AMD EPYC).", "Together these used 2.4 vCPU-hours."]}}